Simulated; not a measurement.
{"formula": "NdP3O9·3H2O", "space_group": "P-6", "property": "band gap", "method": {"name": "HSE06, without phonons or spin–orbit coupling", "program": "our DFT code"}, "notes": ["Real 4f levels can lie within the gap, and absorb light below it.", "The remaining notes are on the crystal's structure and ground state.", "Nd is calculated as trivalent, with its 4f electrons held in the core, so their moment and levels are left out. Its PAW file is pslibrary's, regenerated with an added f projector that was set by agreement with VASP."], "structure": {"cell": {"a": 6.657, "c": 6.105}, "sites": [["Nd", "1a", 0, 0, 0], ["H", "6l", 0.0402, 0.4909, 0.1249], ["P", "3k", 0.3848, 0.2772, 0.5], ["O", "3j", 0.0324, 0.3977, 0], ["O", "3k", 0.4764, 0.0964, 0.5], ["O", "6l", 0.2653, 0.2595, 0.2894]], "relaxed_in": "r²SCAN", "starting_structure": "a calculated one from the Materials Project"}, "values": {"band_gap_eV": 7.35, "gap_type": "indirect", "valence_top_at": "M", "conduction_bottom_at": "Γ", "least_direct_gap_eV": 7.65, "least_direct_gap_at": "Γ"}, "ground_state": {"method": "r²SCAN", "program": "our DFT code", "energy_above_hull_meV_per_atom": 32, "band_gap_eV": 6.14, "magnetic_order_without_4f_moments": "none"}, "notes_on_the_results": {"on_the_method": {"known_error": "In our tests on 19 crystals other than halides to which it gave over 6 eV, HSE06 missed the measured gap, mostly an edge of absorption, by 0.65 eV on average, and was usually too narrow."}}, "run_times": {"this_property": ["Our DFT code, HSE06 single point with band energies (22 atoms, 3×3×3 k-mesh, bands at 4 k-points): 64 s on 16 vCPUs (AMD EPYC)."]}}